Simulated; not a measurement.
{"formula": "Sc2AuAl3", "space_group": "Pmm2", "property": "electric field gradients and quadrupole couplings", "method": {"name": "r²SCAN", "program": "dft", "known_error": "These runs use's own PAW data, which differ from the ground state's."}, "notes": ["The gradients are for atoms at rest. Vzz is the tensor's principal value of largest size. A coupling is the size of eQVzz/h, for the isotope's tabulated quadrupole moment Q (Stone, IAEA, INDC(NDS)-0833, 2021). A site's number counts its element's sites in the structure's order.", "Spin–orbit coupling is left out, which can move the gradients at and beside Au. In our tests it moved some heavy elements' by next to nothing, and Bi's in Bi₂Se₃ by over half."], "structure": {"cell": {"a": 3.23, "b": 4.445, "c": 7.694}, "sites": [["Sc", "1a", 0, 0, 0], ["Sc", "1b", 0, 0.5, 0.4937], ["Au", "1c", 0.5, 0, 0.664], ["Al", "1c", 0.5, 0, 0.3325], ["Al", "1d", 0.5, 0.5, 0.1624], ["Al", "1d", 0.5, 0.5, 0.8275]], "relaxed_in": "r²SCAN", "starting_structure": "a calculated one, made by putting other elements into a structure from the Materials Project or the Crystallography Open Database and relaxing it with the learned potential PET-OMat"}, "values": {"sites": {"Sc1": {"Vzz_1e21_V_per_m2": -2.82, "asymmetry": 0.34, "isotope": "45Sc", "quadrupole_coupling_size_MHz": 15.0, "highest_NQR_line_MHz": 3.17}, "Sc2": {"Vzz_1e21_V_per_m2": -2.85, "asymmetry": 0.25, "isotope": "45Sc", "quadrupole_coupling_size_MHz": 15.1, "highest_NQR_line_MHz": 3.23}, "Au": {"Vzz_1e21_V_per_m2": 33.8, "asymmetry": 0.21, "Vzz_axis": "along a", "isotope": "197Au", "quadrupole_coupling_size_MHz": 446, "highest_NQR_line_MHz": 225}, "Al1": {"Vzz_1e21_V_per_m2": 2.24, "asymmetry": 0.56, "isotope": "27Al", "quadrupole_coupling_size_MHz": 7.94, "highest_NQR_line_MHz": 2.26}, "Al2": {"Vzz_1e21_V_per_m2": 2.66, "asymmetry": 0.34, "isotope": "27Al", "quadrupole_coupling_size_MHz": 9.42, "highest_NQR_line_MHz": 2.76}, "Al3": {"Vzz_1e21_V_per_m2": 3.05, "asymmetry": 0.49, "isotope": "27Al", "quadrupole_coupling_size_MHz": 10.8, "highest_NQR_line_MHz": 3.11}}}, "ground_state": {"method": "r²SCAN", "program": "dft", "energy_above_hull_meV_per_atom": 43, "magnetic_order": "none"}, "notes_on_the_results": {"notes": ["By Löwdin's projections in the DFT code, Au's d orbitals hold 9.58 electrons, and dxy + dx²−y² − (dxz + dyz)/2 − dz² is −0.09, with z along the axis of Vzz. These counts move charge from anions to cations, so they compare only between sites with like neighbours, and to about 0.03 electron. A positive imbalance makes Vzz more positive, but uneven p orbitals, which aren't counted, often outweigh it.", "The gradient at Au is less sure than the known error says. Those of linear gold(I) were 11 to 38% too small, and those of square-planar gold(III) up to 1.9 mm/s off, most of all where the measured one is near zero.", "At Sc1, Sc2, Al1, Al2 and Al3, a coarser mesh of k-points may change the gradient by up to a quarter, or by 0.04 × 10²¹ V/m² where it is small.", "The remaining notes are on the crystal's structure and ground state.", "Another structure of this formula, one from Alexandria in space group P6_3/mmc, lies 22 meV per atom below the crystal."]}, "run_times": {"this_property": ["r²SCAN single point with electric field gradients (6 atoms, 3,584 k-points): 74 s on 4 vCPUs (Intel Xeon).", "r²SCAN single point with electric field gradients on a coarser k-mesh as a check (6 atoms, 1,680 k-points): 24 s on 4 vCPUs (Intel Xeon).", "r²SCAN single point (6 atoms, 800 k-points): 33 s on 4 vCPUs (Intel Xeon).", "Together these used 8.7 vCPU-minutes."]}}